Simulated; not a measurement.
{"formula": "Co5InAl4", "space_group": "P4/mmm", "property": "Bader charges", "method": {"name": "r²SCAN, with Bader's analysis of the density", "program": "our DFT code", "known_error": "In our tests on over 100 crystals, our DFT code's and VASP's mean charges of an element differed by 0.01 e in the median, and by about 0.3 e at most, in perchlorates, where our DFT code's match a calculation with all the electrons."}, "notes": ["Sites are numbered by element in the order of the structure's list, and are given only where an element's atoms differ by 0.05 e or more.", "A Bader charge is not an oxidation state: in a salt it's usually smaller, and in an alloy it also counts how the atoms share the space.", "Our own script averages the atoms' charges, and gives any maximum of the density on a bond between two like atoms of a non-metal or metalloid to those atoms.", "Electrons between the atoms, as in an electride, count as an atom's unless the density has a maximum there.", "The remaining notes are on the crystal's structure and ground state.", "r²SCAN puts the magnetic metals Cr, Fe and Co too low in energy beside many of their compounds, so one that has been made can seem unstable, most of all where that element is among its competing phases.", "r²SCAN can give a metal moments that are too large, or that the real one lacks, and can choose the wrong order."], "caution": "The crystal's structure or ground state is in some doubt; see the notes after the results.", "structure": {"cell": {"a": 2.877, "c": 14.66}, "sites": [["Co", "1a", 0, 0, 0], ["Co", "2g", 0, 0, 0.19], ["Co", "2g", 0, 0, 0.38], ["In", "1d", 0.5, 0.5, 0.5], ["Al", "2h", 0.5, 0.5, 0.0955], ["Al", "2h", 0.5, 0.5, 0.2869]], "relaxed_in": "r²SCAN", "starting_structure": "a calculated one from the Alexandria database"}, "values": {"mean_charges_e": {"Co": -1.64, "In": 0.29, "Al": 1.97}, "charges_of_unlike_sites_e": {"Co1": -1.95, "Co2": -1.93, "Co3": -1.18}, "mean_basin_volumes_Å3": {"Co": 17.0, "In": 15.5, "Al": 5.2}}, "ground_state": {"method": "r²SCAN", "program": "our DFT code", "energy_above_hull_meV_per_atom": 65, "magnetic_order": "antiferromagnetic"}, "notes_on_the_results": {"notes": ["The remaining notes are on the crystal's structure and ground state.", "In its magnetic order, a distortion strains the crystal by up to 1.2%, which is averaged out in the structure that is given."]}, "run_times": {"this_property": ["Our DFT code, r²SCAN single point with Bader charges (20 atoms, 432 k-points, spin-polarised): 2.2 min on 16 vCPUs (AMD EPYC)."]}}